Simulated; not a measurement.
{"formula": "Sr2Ag3Sn", "space_group": "Pmc2_1", "property": "Bader charges", "method": {"name": "r²SCAN, with Bader's analysis of the density", "program": "our DFT code", "known_error": "In our tests on over 100 crystals, our DFT code's and VASP's mean charges of an element differed by 0.01 e in the median, and by about 0.3 e at most, in perchlorates, where our DFT code's match a calculation with all the electrons."}, "notes": ["A Bader charge is not an oxidation state: in a salt it's usually smaller, and in an alloy it also counts how the atoms share the space.", "Our own script averages the atoms' charges, and gives any maximum of the density on a bond between two like atoms of a non-metal or metalloid to those atoms.", "Electrons between the atoms, as in an electride, count as an atom's unless the density has a maximum there.", "The values leave out spin–orbit coupling."], "values": {"mean_charges_e": {"Sr": 1.37, "Ag": -0.67, "Sn": -0.73}, "mean_basin_volumes_Å3": {"Sr": 20.6, "Ag": 28.4, "Sn": 33.3}}, "structure": {"cell": {"a": 4.876, "b": 8.302, "c": 7.883}, "sites": [["Sr", "2a", 0, 0.0503, 0], ["Sr", "2b", 0.5, 0.4588, 0.0071], ["Ag", "2a", 0, 0.3339, 0.7011], ["Ag", "2a", 0, 0.3362, 0.3039], ["Ag", "2b", 0.5, 0.1606, 0.3178], ["Sn", "2b", 0.5, 0.1694, 0.6948]], "relaxed_in": "r²SCAN", "starting_structure": "a calculated one, made by putting other elements into a structure from the Materials Project or the Crystallography Open Database and relaxing it with the learned potential PET-OMat"}, "ground_state": {"method": "r²SCAN", "program": "our DFT code", "energy_above_hull_meV_per_atom": 34, "magnetic_order": "none"}, "run_times": {"this_property": ["Our DFT code, r²SCAN single point with Bader charges (12 atoms, 300 k-points): 25 s on 16 vCPUs (AMD EPYC)."]}}